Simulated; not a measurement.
{"formula": "As2Te3O11", "space_group": "P-1", "property": "Seebeck coefficient against doping and temperature", "of": {"carriers": "holes"}, "method": {"name": "Boltzmann equation at a constant relaxation time, on r²SCAN's bands with spin–orbit coupling and without rVV10", "program": "The DFT code and BoltzTraP2 26.3.1", "known_error": "In our only tests with gaps over 1 eV in r²SCAN, on three oxides and TiCoSb, whose gaps reach 2.2 eV, it fell short of all 14 measured coefficients, typically by a third. Our checks add no k-points between the lines that a note describes, so a value can occasionally be off by several times what they show, above all where many bands cross near an edge, as in a supercell."}, "notes": ["Each mass is that of one parabolic band with as many holes and the same conductivity or Seebeck coefficient.", "The values without an axis are for grains of all orientations side by side. In so low a symmetry the axes are the conductivity's principal ones, which are found anew at each doping and temperature.", "While one sign of carrier conducts, the coefficient depends on how the relaxation time changes with energy, and not on its length. The second set of values has scattering in proportion to the density of states, which in doped crystals missed measurements by more, nearly always falling short, and sometimes had the wrong sign.", "Doping only moves the Fermi level in the static crystal's bands, which is crude at 10²¹ per cm³. Phonon drag and polarons are left out, and whether the crystal can be so doped or so heated isn't calculated.", "The remaining notes are on the crystal's structure and ground state.", "The gap in r²SCAN+rVV10 is typically 20 to 30% too narrow, by our tests."], "caution": "Some of these results are doubtful; see the notes after them.", "values": {"net_doping_per_cm3": [1e+18, 1e+19, 1e+20, 1e+21], "seebeck_coefficient_microvolt_per_K": {"300 K": [639, 441, 248, 94], "600 K": [732, 534, 337, 153], "900 K": [777, 579, 381, 188]}, "seebeck_coefficient_with_scattering_by_density_of_states_microvolt_per_K": {"300 K": [582, 384, 193, 49], "600 K": [676, 478, 282, 103], "900 K": [729, 530, 333, 145]}, "seebeck_coefficient_by_axis_microvolt_per_K": {"best conducting": {"300 K": [643, 445, 252, 84], "600 K": [727, 529, 332, 147], "900 K": [774, 576, 378, 188]}, "second": {"300 K": [637, 439, 247, 106], "600 K": [738, 540, 343, 158], "900 K": [780, 581, 383, 187]}, "third": {"300 K": [631, 433, 240, 104], "600 K": [735, 537, 341, 162], "900 K": [781, 583, 385, 192]}}, "conductivity_over_relaxation_time_1e18_per_ohm_m_s": {"300 K": [0.012, 0.12, 1.1, 8.4], "600 K": [0.0084, 0.084, 0.83, 7.1], "900 K": [0.0066, 0.066, 0.65, 5.8]}, "conductivity_over_relaxation_time_by_axis_1e18_per_ohm_m_s": {"best conducting": {"300 K": [0.018, 0.17, 1.7, 13], "600 K": [0.013, 0.12, 1.2, 10], "900 K": [0.0095, 0.095, 0.94, 8.4]}, "second": {"300 K": [0.013, 0.13, 1.2, 9.4], "600 K": [0.0097, 0.097, 0.95, 8.4], "900 K": [0.0077, 0.077, 0.76, 6.9]}, "third": {"300 K": [0.0044, 0.044, 0.41, 2.8], "600 K": [0.0031, 0.031, 0.3, 2.6], "900 K": [0.0025, 0.025, 0.24, 2.2]}}, "fermi_level_below_the_valence_band_top_eV": {"300 K": [-0.13, -0.07, -0.01, 0.09], "600 K": [-0.33, -0.21, -0.09, 0.06], "900 K": [-0.54, -0.36, -0.18, 0.01]}, "conductivity_mass_in_electron_masses": {"300 K": [2.4, 2.4, 2.5, 3.4], "600 K": [3.3, 3.4, 3.4, 4.0], "900 K": [4.3, 4.3, 4.3, 4.8]}, "seebeck_mass_in_electron_masses": {"300 K": [3.1, 3.1, 3.1, 3.3], "600 K": [3.2, 3.2, 3.2, 3.2], "900 K": [3.0, 3.0, 3.0, 2.9]}, "highest_power_factor_over_relaxation_time_1e10_W_per_m_K2_s": {"300 K": 8.4, "600 K": 17, "900 K": 21}, "doping_at_that_power_factor_per_cm3": {"300 K": 3e+20, "600 K": 8e+20, "900 K": 1e+21}, "seebeck_coefficient_at_that_power_factor_microvolt_per_K": {"300 K": 156, "600 K": 170, "900 K": 188}, "gap_of_these_bands_eV": 3.74}, "structure": {"cell": {"a": 6.539, "b": 7.63, "c": 10.301, "alpha": 68.09, "beta": 82.15, "gamma": 77}, "sites": [["As", "2i", 0.1869, 0.096, 0.1122], ["As", "2i", 0.3082, 0.3871, 0.3912], ["Te", "2i", 0.1843, 0.7559, 0.5182], ["Te", "2i", 0.2721, 0.6022, 0.8474], ["Te", "2i", 0.2888, 0.0445, 0.7941], ["O", "2i", 0.0308, 0.9323, 0.1516], ["O", "2i", 0.0543, 0.3113, 0.1167], ["O", "2i", 0.153, 0.2222, 0.4419], ["O", "2i", 0.1684, 0.5978, 0.4031], ["O", "2i", 0.2059, 0.5322, 0.6834], ["O", "2i", 0.2416, 0.8473, 0.6893], ["O", "2i", 0.2996, 0.1491, 0.9454], ["O", "2i", 0.3298, 0.7923, 0.9303], ["O", "2i", 0.3756, 0.9963, 0.2284], ["O", "2i", 0.4086, 0.4332, 0.2249], ["O", "2i", 0.4952, 0.2972, 0.5115]], "relaxed_in": "r²SCAN+rVV10", "starting_structure": "a calculated one from the Materials Project"}, "ground_state": {"method": "r²SCAN+rVV10", "program": "dft", "energy_above_hull_meV_per_atom": 0, "magnetic_order": "none"}, "notes_on_the_results": {"notes": ["The bands have a gap of 3.74 eV, against a gap of 3.79 eV without spin–orbit coupling.", "Within 0.3 eV of their top, the valence bands have maxima at a point near k = (0.33, 0.5, 0.08) (2 valleys), at a point near k = (0.28, 0.35, −0.06) (2 valleys, 0.12 eV lower), at the zone-boundary point k = (0.5, 0.5, 0.5) (one valley, 0.12 eV lower), at the zone-boundary point k = (0.5, 0.5, 0) (one valley, 0.19 eV lower) and further off at other points. Here k is in the reciprocal axes of the conventional cell. Valleys with a barrier of under 15 meV between them count as one. Where two bands cross, the interpolation can make the crossing look like a valley.", "The sums count the calculated bands' states within 1.2 eV of the band edges, with BoltzTraP2's limit on the Fermi function's argument (fd._FD_XMAX) set to 60. For the second set, our script finds the mean squared velocity at each energy in bins of 0.005 meV, on up to eight randomly shifted k-meshes.", "BoltzTraP2 interpolated the bands from 580 k-points that symmetry leaves distinct, and misses further points near the edges by about 1 meV. The crystal's lattice planes lie up to 9.5 Å apart, so each k-point near a band edge was put on a line of 12 across the zone, at right angles to those planes. As a check, the sums were repeated with lines of half as many, and with a Fourier series that is smoother from one line to the next, each time with other random shifts. That changes the given tables of Seebeck coefficients and conductivities by 2% or less, with a coefficient's size taken as at least 86 μV/K and at most 500.", "The highest power factor is sought among the dopings of 10¹⁷ to 10²¹ per cm³ that give the coefficient the carriers' own sign, and leave the Fermi level within 0.5 eV of the gap. At 900 K it is still rising at one of those limits."]}, "run_times": {"this_property": ["r²SCAN single point, 2 runs (32 atoms): 9 s (24 k-points) and 22 s (90 k-points) on 16 vCPUs (AMD EPYC).", "r²SCAN single point with band energies, 3 runs (32 atoms, 24 k-points): from 15 s (bands at 37 k-points) to 28 s (bands at 30 k-points) on 16 vCPUs (AMD EPYC), summing to 61 s.", "r²SCAN+SOC single point with band energies, 3 runs (32 atoms, 24 k-points): from 81 s (bands at 46 k-points) to 2.5 min (bands at 100 k-points) on 16 vCPUs (Intel Xeon), summing to 6.2 min.", "r²SCAN+SOC single point with band energies, 3 runs (32 atoms, 24 k-points, bands at 125 k-points): 1.9 to 4.6 min each on 16 vCPUs (Intel Xeon), summing to 11 min.", "BoltzTraP2, band interpolation and Boltzmann transport, 3 runs (32 atoms, 20 bands): from 21 s (292 irreducible k-points) to 28 s (580 irreducible k-points) on 4 vCPUs (AMD EPYC), summing to 71 s.", "BoltzTraP2, band interpolation and search for valleys (32 atoms, 20 bands, 211 irreducible k-points): 2 s on 4 vCPUs (AMD EPYC).", "Together these used 5.0 vCPU-hours."]}}